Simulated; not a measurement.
{"formula": "C4H12N10O8", "space_group": "P-1", "property": "band gap", "method": {"name": "HSE06, without phonons or spin–orbit coupling, but for the values that name the coupling", "program": "dft", "known_error": ""}, "notes": ["Coordinates of k are in the reciprocal axes of the conventional cell."], "values": {"band_gap_eV": 2.56, "gap_type": "indirect", "valence_top_at": "zone-boundary point k = (0, 0.5, 0.5)", "conduction_bottom_at": "zone-boundary point k = (0, 0, 0.5)", "least_direct_gap_eV": 2.72, "least_direct_gap_at": "zone-boundary point k = (0, 0.5, 0.5)", "band_gap_with_spin_orbit_eV": 2.56}, "structure": {"cell": {"a": 6.272, "b": 6.735, "c": 8.194, "alpha": 69.21, "beta": 84.22, "gamma": 71.49}, "sites": [["C", "2i", 0.0608, 0.3886, 0.0041], ["C", "2i", 0.21, 0.0468, 0.0768], ["H", "2i", 0.0958, 0.3103, 0.402], ["H", "2i", 0.206, 0.3246, 0.5576], ["H", "2i", 0.2803, 0.9487, 0.6173], ["H", "2i", 0.2967, 0.6739, 0.6874], ["H", "2i", 0.3759, 0.7807, 0.818], ["H", "2i", 0.4681, 0.2444, 0.3592], ["O", "2i", 0.1601, 0.4673, 0.7023], ["O", "2i", 0.2249, 0.2355, 0.4816], ["O", "2i", 0.2698, 0.7595, 0.337], ["O", "2i", 0.3651, 0.6834, 0.0976], ["N", "2i", 0.0988, 0.2033, 0.1442], ["N", "2i", 0.1533, 0.3345, 0.8598], ["N", "2i", 0.2478, 0.1151, 0.9051], ["N", "2i", 0.2861, 0.8157, 0.1781], ["N", "2i", 0.3708, 0.7883, 0.6917]], "relaxed_in": "r²SCAN+rVV10", "starting_structure": "a measured one from the Crystallography Open Database"}, "ground_state": {"method": "r²SCAN+rVV10", "program": "dft", "energy_above_hull_meV_per_atom": 390, "band_gap_eV": 1.8, "magnetic_order": "none"}, "notes_on_the_results": {"notes": ["Spin–orbit coupling doesn't change the gap in r²SCAN on this structure, and so is taken not to change HSE06's."]}, "run_times": {"this_property": ["HSE06 single point with band energies (34 atoms, 36 k-points, bands at 8 k-points): 21 s on 16 vCPUs (AMD EPYC).", "r²SCAN single point, 2 runs (34 atoms): 6 s (36 k-points) and 11 s (120 k-points) on 16 vCPUs (AMD EPYC).", "r²SCAN single point with band energies, 2 runs (34 atoms, 36 k-points): 9 s (bands at 45 k-points) and 10 s (bands at 129 k-points) on 16 vCPUs (AMD EPYC).", "r²SCAN+SOC single point with band energies (34 atoms, 36 k-points, with a search for the band edges over many further k-points): 19 s on 16 vCPUs (AMD EPYC).", "Together these used 20 vCPU-minutes.", "Of these, the runs added for a study of the band edges with spin–orbit coupling (methods run: r²SCAN, r²SCAN+SOC) used 15 vCPU-minutes.", "A calculation may also rest on runs that weren't added for it."]}}